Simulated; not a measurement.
{"material": "amorphous SiO₂/largely crystalline HfO₂ with an oxide layer of 75% C and 25% Dy", "family": "dipole layers between amorphous silica and largely crystalline hafnia", "design": {"dopant": "Dy", "codopant": "C", "share": 75}, "added_cations_1e14_per_cm2": {"C": 5.44, "Dy": 1.81}, "method": "Learned potentials made this structure. NEP89 quenched the two films, and PET-MAD relaxed them, and then, with every mass set to 25 u, melted the middle of the stack at 5000 K, held it at 3200 K for 4.5 ps, cooled it to 1400 K in 9 ps and then to 100 K, and relaxed it. r²SCAN in our DFT code at 500 eV (PAW, Γ point, dipole correction) then relaxed it for up to 12 steps, towards 0.12 eV/Å. Atoms tagged 0 stayed where the potentials put them, and those tagged 2 moved as one body. The undoped stacks' and crystalline oxides' values were calculated beforehand in our DFT code, with the same PAW files. A threshold shift is the vacuum step of a blank, which is the same stack with a layer of HfO₂, less this stack's. The learned potential is poor for open 4f shells, so it melted Y in place of Dy, and only the DFT relaxation tells the two apart. There Dy is trivalent, with its 4f electrons held in the core, so their levels are left out of the gap. In trials with C alone, no chain of bonds joined the silica to the hafnia in 12 of 16 cells. The shift of such a cell is that of two separate faces with the oxide between them, and not of a bonded gate stack. About half of the carbon was free CO₂.", "check_against_measurements": "This method missed its check: for six elements, differences between mean shifts were 0.32 V off, where 0.25 was allowed and predicting no change gives 0.44. That supports a large change's direction, and not its size. The other quantities are unchecked. No measured shift was compared for C. Measured with Dy alone, in other stacks: about −0.25 V from a 1 nm cap, of which an unknown share reached the interface (Van Elshocht et al., Journal of Vacuum Science and Technology B 27, 209, 2009).", "limits": "There is no silicon channel, gate metal or fixed charge, and the layer was put at the interface by hand. The potentials have no explicit long-range electrostatics. PET-MAD's energies favour large dipoles more than r²SCAN's do, so it probably exaggerates differences between layers. The slab's free faces can set its gap. The melt's height is fixed by an assumed volume for each oxide, which the added thickness mostly repeats.", "note": "This is one small glass. Its step scatters from glass to glass by 0.6 to 1.2 V, depending on the layer, so only the mean of many is a prediction. A state's shares are as our DFT code divides it among the atoms, and another division would give other shares.", "caution": "Some of these results are doubtful; see the notes after them.", "zero_of_the_shifts": "The blank only adds HfO₂ to HfO₂, which should shift nothing, yet its vacuum step lies 0.26 ± 0.05 V from that of the stack with no layer, for an unknown cause. So the zero of these shifts is unsure by about that much, and those from the blank were mostly more negative than the measured ones.", "r2SCAN": {"vacuum_step_hafnia_less_silica_eV": -0.839, "slab_gap_eV": 4.479, "highest_filled_state_shares": {"Si": 0.0, "O": 0.94, "Hf": 0.03, "C": 0.01, "Dy": 0.01}, "lowest_empty_state_shares": {"Si": 0.02, "O": 0.45, "Hf": 0.49, "C": 0.03, "Dy": 0.02}, "threshold_shift_V": -1.244, "largest_force_left_eV_per_angstrom": 0.797, "dopants": {"C": {"effective_coordination_number": 2.12, "oxygen_bond_angstrom": 1.181, "share_of_its_oxygens_on_Si": 0.0, "share_of_its_oxygens_on_Hf": 0.31}, "Dy": {"effective_coordination_number": 3.97, "oxygen_bond_angstrom": 2.153, "share_of_its_oxygens_on_Si": 0.38, "share_of_its_oxygens_on_Hf": 0.5}}, "Si_O_Si_bridges": 45, "oxygens_on_one_Si": 6, "O_O_bonds": 0}, "structure_from_the_learned_potentials": {"cell_angstrom": [10.5, 10.5, 30.0], "elements": "Si Si Si O O Si O Si O O O O O Si O Si O Si O O O Si O O Si O O O O O Si Si Si O Si Si O Si O O O O Si O Si O O O O O Si Si O O O Si Si O O O Si O O Si O O O O O O O O Hf O O O Hf O O O O O O O O O O O Hf Hf O O O O Hf O Hf Hf Hf Hf Hf O O O O Hf O Hf O Hf Hf O O O O Hf O O Hf O Hf Hf Hf O O Hf Hf O Hf Hf O O O O Hf O O O O O O O O O O O O C O C O C O O O C O O O C Dy O O Dy C O O", "tags": "10000010011110101010001000001111110011000001101000111111111011110110100012221221221222211111122111212121121212221121112221122111221221211122122111111111111111111111111", "positions_angstrom": [[4.258, 6.084, 11.857], [4.351, 6.326, 8.809], [2.448, 8.462, 7.96], [2.838, 4.144, 6.12], [7.627, 9.33, 5.262], [5.653, 1.527, 7.709], [5.169, 0.762, 9.036], [7.677, 0.293, 5.956], [6.146, 0.677, 6.39], [0.604, 4.355, 12.559], [2.191, 3.792, 15.502], [3.838, 6.285, 10.322], [3.965, 7.532, 12.597], [7.079, 5.138, 6.062], [8.257, 10.104, 11.62], [1.261, 4.443, 6.369], [1.97, 4.049, 10.343], [0.442, 7.311, 6.31], [4.416, 9.24, 10.589], [1.574, 8.473, 6.576], [0.241, 3.421, 5.568], [9.214, 2.897, 5.885], [8.521, 5.193, 12.151], [8.537, 1.519, 5.226], [8.112, 7.9, 5.892], [5.745, 7.101, 8.65], [7.882, 7.853, 7.513], [10.353, 6.924, 7.761], [9.884, 3.819, 10.294], [7.666, 7.655, 12.444], [0.116, 7.566, 9.275], [9.56, 10.246, 10.635], [7.453, 6.279, 11.614], [0.35, 6.165, 10.056], [7.291, 6.694, 8.502], [4.309, 4.074, 6.798], [5.757, 9.497, 12.727], [7.396, 9.239, 12.746], [3.362, 9.729, 8.308], [4.557, 2.524, 7.11], [8.149, 4.062, 5.5], [8.451, 0.153, 7.374], [8.473, 1.536, 8.242], [9.668, 8.734, 9.94], [3.94, 10.416, 9.599], [7.405, 5.312, 7.654], [1.501, 8.389, 9.254], [3.285, 7.091, 7.874], [7.002, 2.208, 8.312], [9.685, 7.836, 5.458], [4.259, 9.11, 12.201], [9.598, 3.951, 11.933], [7.813, 6.517, 10.022], [3.332, 4.827, 12.442], [3.63, 4.736, 17.049], [9.365, 4.346, 19.661], [2.039, 0.707, 11.688], [9.163, 0.969, 9.624], [0.489, 0.168, 11.417], [4.376, 4.826, 8.233], [2.047, 3.856, 11.956], [5.889, 5.801, 11.892], [2.16, 2.236, 12.318], [0.641, 4.608, 9.578], [0.984, 4.418, 7.989], [2.812, 0.848, 10.267], [2.98, 10.119, 12.552], [9.368, 2.627, 7.482], [6.15, 2.085, 12.696], [7.318, 6.586, 5.328], [1.026, 5.926, 5.732], [5.529, 4.662, 5.872], [1.373, 9.933, 20.637], [3.819, 6.428, 22.952], [6.306, 1.182, 24.711], [3.819, 9.927, 22.954], [6.555, 2.847, 20.586], [6.349, 6.428, 22.754], [1.102, 6.424, 22.775], [7.862, 4.54, 20.389], [6.306, 4.679, 24.708], [3.507, 1.174, 24.772], [5.189, 1.205, 20.974], [8.746, 8.176, 24.774], [1.061, 4.674, 24.731], [6.306, 8.184, 24.704], [9.076, 2.921, 22.96], [5.209, 6.398, 19.146], [6.581, 9.879, 20.64], [3.906, 8.167, 19.47], [5.214, 8.123, 21.075], [10.361, 4.878, 20.901], [2.765, 6.42, 19.111], [6.348, 9.935, 22.75], [2.358, 6.425, 24.355], [7.956, 9.92, 19.114], [1.287, 6.52, 20.541], [6.632, 2.607, 17.123], [10.194, 1.173, 23.254], [9.126, 1.046, 19.61], [7.599, 9.926, 24.339], [5.285, 4.659, 21.08], [1.103, 9.926, 22.774], [4.059, 7.998, 16.994], [4.714, 1.398, 17.223], [2.358, 2.924, 24.354], [9.096, 6.952, 15.196], [10.191, 4.673, 23.257], [5.255, 3.055, 19.054], [7.599, 6.426, 24.341], [2.358, 9.925, 24.355], [9.076, 9.924, 22.958], [10.471, 8.235, 21.19], [2.751, 9.904, 19.046], [6.351, 2.924, 22.752], [1.424, 2.866, 20.651], [7.663, 2.3, 18.86], [7.753, 1.133, 21.07], [7.599, 2.922, 24.341], [3.506, 8.175, 24.771], [4.937, 4.678, 23.235], [3.902, 4.697, 19.49], [6.627, 6.464, 20.557], [1.103, 2.919, 22.772], [3.822, 2.926, 22.956], [9.214, 8.283, 19.569], [3.935, 1.101, 19.286], [6.111, 7.61, 15.995], [4.936, 8.179, 23.233], [4.939, 1.177, 23.235], [2.518, 1.157, 20.848], [1.062, 8.177, 24.732], [8.745, 4.672, 24.772], [7.76, 6.981, 18.858], [10.192, 8.175, 23.257], [7.746, 8.167, 21.038], [0.01, 1.106, 21.166], [10.444, 9.979, 19.187], [1.063, 1.177, 24.732], [8.749, 1.172, 24.773], [1.066, 1.446, 16.988], [9.076, 6.425, 22.962], [3.505, 4.677, 24.77], [5.212, 9.84, 19.16], [10.169, 2.891, 19.503], [6.467, 4.478, 16.726], [2.501, 8.194, 20.921], [9.962, 7.496, 14.626], [0.135, 1.003, 14.911], [5.867, 2.632, 11.706], [9.306, 4.818, 18.153], [4.901, 0.818, 16.005], [4.252, 10.405, 15.565], [5.552, 3.166, 10.739], [2.438, 4.661, 20.905], [5.081, 7.822, 16.479], [2.742, 2.917, 19.077], [5.92, 1.438, 15.426], [8.273, 2.263, 16.127], [2.899, 4.25, 16.284], [7.932, 5.885, 17.05], [0.116, 6.992, 19.014], [7.961, 9.784, 14.132], [8.087, 1.447, 14.214], [0.602, 1.231, 15.955], [0.329, 8.009, 14.082], [9.011, 2.672, 12.666]]}, "structure_after_r2SCAN": {"cell_angstrom": [10.5, 10.5, 30.0], "elements": "Si Si Si O O Si O Si O O O O O Si O Si O Si O O O Si O O Si O O O O O Si Si Si O Si Si O Si O O O O Si O Si O O O O O Si Si O O O Si Si O O O Si O O Si O O O O O O O O Hf O O O Hf O O O O O O O O O O O Hf Hf O O O O Hf O Hf Hf Hf Hf Hf O O O O Hf O Hf O Hf Hf O O O O Hf O O Hf O Hf Hf Hf O O Hf Hf O Hf Hf O O O O Hf O O O O O O O O O O O O C O C O C O O O C O O O C Dy O O Dy C O O", "tags": "10000010011110101010001000001111110011000001101000111111111011110110100012221221221222211111122111212121121212221121112221122111221221211122122111111111111111111111111", "positions_angstrom": [[4.26, 6.082, 11.85], [4.351, 6.326, 8.809], [2.448, 8.462, 7.96], [2.838, 4.144, 6.12], [7.627, 9.33, 5.262], [5.653, 1.527, 7.709], [5.167, 0.77, 9.039], [7.677, 0.293, 5.956], [6.146, 0.677, 6.39], [0.613, 4.382, 12.519], [2.655, 3.862, 15.492], [3.835, 6.29, 10.319], [3.947, 7.524, 12.588], [7.079, 5.138, 6.062], [8.279, 10.1, 11.651], [1.261, 4.443, 6.369], [1.986, 4.051, 10.331], [0.442, 7.311, 6.31], [4.429, 9.244, 10.585], [1.574, 8.473, 6.576], [0.241, 3.421, 5.568], [9.214, 2.897, 5.885], [8.537, 5.201, 12.134], [8.537, 1.519, 5.226], [8.112, 7.9, 5.892], [5.745, 7.101, 8.65], [7.882, 7.853, 7.513], [10.353, 6.924, 7.761], [9.892, 3.854, 10.24], [7.695, 7.641, 12.428], [0.117, 7.574, 9.276], [9.564, 10.253, 10.639], [7.455, 6.272, 11.599], [0.384, 6.182, 10.057], [7.291, 6.694, 8.502], [4.309, 4.074, 6.798], [5.754, 9.437, 12.732], [7.394, 9.21, 12.75], [3.362, 9.729, 8.308], [4.557, 2.524, 7.11], [8.149, 4.062, 5.5], [8.451, 0.153, 7.374], [8.473, 1.536, 8.242], [9.666, 8.742, 9.937], [3.941, 10.415, 9.599], [7.405, 5.312, 7.654], [1.498, 8.4, 9.247], [3.285, 7.091, 7.874], [7.002, 2.208, 8.312], [9.685, 7.836, 5.458], [4.252, 9.098, 12.193], [9.618, 3.976, 11.872], [7.824, 6.515, 10.013], [3.336, 4.831, 12.44], [4.18, 5.187, 16.638], [9.954, 4.908, 19.265], [2.041, 0.71, 11.69], [9.151, 0.97, 9.626], [0.492, 0.184, 11.405], [4.376, 4.826, 8.233], [2.061, 3.86, 11.944], [5.892, 5.816, 11.874], [2.163, 2.243, 12.306], [0.666, 4.629, 9.568], [0.984, 4.418, 7.989], [2.818, 0.846, 10.27], [2.972, 10.104, 12.535], [9.368, 2.627, 7.482], [6.235, 1.785, 12.12], [7.318, 6.586, 5.328], [1.026, 5.926, 5.732], [5.529, 4.662, 5.872], [1.938, 10.472, 20.245], [4.425, 6.972, 22.556], [6.913, 1.726, 24.315], [4.426, 10.471, 22.558], [7.142, 3.389, 20.201], [6.955, 6.972, 22.358], [1.708, 6.968, 22.379], [8.458, 5.094, 19.994], [6.912, 5.223, 24.313], [4.113, 1.718, 24.376], [5.784, 1.756, 20.594], [9.352, 8.72, 24.379], [1.667, 5.218, 24.336], [6.912, 8.728, 24.308], [9.682, 3.465, 22.564], [5.788, 6.926, 18.72], [7.172, 10.424, 20.244], [4.48, 8.714, 19.082], [5.813, 8.658, 20.659], [10.957, 5.416, 20.512], [3.346, 6.957, 18.722], [6.954, 10.479, 22.354], [2.964, 6.969, 23.959], [8.524, 10.458, 18.719], [1.873, 7.062, 20.154], [7.068, 3.035, 16.804], [10.8, 1.717, 22.859], [9.703, 1.586, 19.183], [8.205, 10.47, 23.943], [5.882, 5.2, 20.669], [1.709, 10.47, 22.378], [4.6, 8.551, 16.62], [5.109, 1.948, 16.859], [2.964, 3.468, 23.958], [9.792, 6.892, 14.611], [10.797, 5.217, 22.861], [5.816, 3.572, 18.659], [8.205, 6.97, 23.946], [2.964, 10.469, 23.959], [9.682, 10.468, 22.562], [11.064, 8.776, 20.791], [3.311, 10.448, 18.664], [6.957, 3.468, 22.356], [1.985, 3.416, 20.263], [8.222, 2.867, 18.484], [8.353, 1.677, 20.667], [8.205, 3.466, 23.945], [4.112, 8.719, 24.375], [5.544, 5.222, 22.84], [4.471, 5.239, 19.112], [7.212, 7.006, 20.138], [1.709, 3.463, 22.377], [4.428, 3.47, 22.56], [9.792, 8.811, 19.171], [4.479, 1.636, 18.942], [6.561, 7.747, 15.678], [5.542, 8.723, 22.837], [5.545, 1.721, 22.839], [3.093, 1.708, 20.475], [1.668, 8.72, 24.336], [9.351, 5.216, 24.377], [8.341, 7.497, 18.438], [10.798, 8.719, 22.861], [8.339, 8.698, 20.635], [0.593, 1.639, 20.752], [11.018, 10.495, 18.794], [1.669, 1.721, 24.336], [9.355, 1.716, 24.378], [0.803, 1.857, 16.646], [9.682, 6.969, 22.567], [4.111, 5.221, 24.374], [5.779, 10.409, 18.779], [10.724, 3.441, 19.142], [7.171, 4.87, 16.286], [3.092, 8.738, 20.526], [10.34, 7.41, 13.717], [0.171, 0.881, 14.624], [5.812, 2.54, 11.344], [9.908, 5.322, 17.736], [5.136, 1.461, 15.594], [4.375, 11.131, 15.164], [5.365, 3.294, 10.584], [3.029, 5.2, 20.522], [5.585, 8.146, 16.159], [3.282, 3.462, 18.68], [6.133, 2.066, 14.958], [8.585, 2.218, 15.89], [3.405, 4.504, 16.083], [8.543, 6.378, 16.627], [0.681, 7.497, 18.639], [7.939, 9.744, 14.141], [8.15, 1.42, 14.018], [0.447, 1.392, 15.646], [0.405, 7.919, 12.847], [9.05, 2.661, 12.526]]}, "notes_on_the_results": {"known_limit": "Where our DFT code holds a lanthanide's 4f shell in the core, it uses pslibrary's PAW files with an added f projector. That projector was set by agreement with VASP, so a repeat in VASP isn't wholly independent. "}, "run_times": ["melt and quench of 2 cells with the learned potential PET-MAD, 64 runs (167 atoms): 2,157 to 5,094 s each on 4 vCPUs (AMD EPYC, Intel Xeon).", "r²SCAN relaxation in our DFT code, 122 runs (167 atoms): 182 to 1,385 s each on 16 vCPUs (AMD EPYC, Intel Xeon).", "HSE06 single point in our DFT code, 4 runs (167 atoms): 470 to 719 s each on 16 vCPUs (AMD EPYC).", "r²SCAN relaxation in our DFT code (167 atoms): 643 s on 16 vCPUs (AMD EPYC)."]}